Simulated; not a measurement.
{"formula": "Mg2TiIr2", "space_group": "Cmmm", "property": "plasma frequency and Fermi velocity", "method": {"name": "r²SCAN", "program": "The DFT code and BoltzTraP2 26.3.1", "known_error": "In our tests on 28 metals, its plasma frequencies missed the measured ones by 13% in the median and were mostly too high, most of all in the magnets Fe and FeSn, at 1.7 and 2.6 times the measured."}, "notes": ["BoltzTraP2 interpolated the bands from 422 irreducible k-points. The sums over the Fermi surface are at 300 K, without spin–orbit coupling. The plasma frequency is Drude's, unscreened. All electrons are taken to have one mean free path λ, which isn't calculated. Correlations that make electrons heavier are left out."], "values": {"plasma_frequency_eV": 4.28, "rms_fermi_velocity_1e5_m_per_s": 6.27, "resistivity_times_mean_free_path_1e-16_ohm_m2": 17.9, "lowest_plasma_frequency_eV": 3.14, "highest_plasma_frequency_eV": 5.8, "resistivity_times_mean_free_path_along_best_axis_1e-16_ohm_m2": 10.6, "resistivity_times_mean_free_path_along_worst_axis_1e-16_ohm_m2": 30.6}, "structure": {"cell": {"a": 3.033, "b": 18.791, "c": 3.02}, "sites": [["Mg", "4i", 0, 0.1717, 0], ["Ti", "2a", 0, 0, 0], ["Ir", "4j", 0, 0.4185, 0.5]], "relaxed_in": "r²SCAN", "starting_structure": "a calculated one from the Alexandria database"}, "ground_state": {"method": "r²SCAN", "program": "dft", "energy_above_hull_meV_per_atom": 54, "magnetic_order": "none"}, "notes_on_the_results": {"notes": ["The plasma frequency is 5.80 eV along b, 3.37 along c and 3.14 along a, with a root mean square of 4.28. On their own k-mesh, these sums have 0.31 states per eV and atom at the Fermi level.", "The resistivity times λ is 10.6 × 10⁻¹⁶ Ω m² along b, 25.0 along c and 30.6 along a, with a harmonic mean of 17.9."]}, "run_times": {"this_property": ["r²SCAN single point with band energies, 3 runs (5 atoms, 640 k-points): from 14 s (bands at 160 k-points) to 18 s (bands at 320 k-points) on 4 vCPUs (AMD EPYC), summing to 49 s.", "BoltzTraP2, band interpolation and Boltzmann transport, 2 runs (5 atoms, 5 bands): 11 s (160 irreducible k-points) and 11 s (422 irreducible k-points) on 4 vCPUs (Intel Xeon).", "Together these used 4.7 vCPU-minutes."]}}